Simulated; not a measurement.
{"formula": "SrFe2As2", "space_group": "I4/mmm", "property": "the optical frequencies, with the atoms that move in each", "method": {"name": "lattice dynamics at Γ, starting from the crystal as relaxed in LDA", "program": "our DFT code", "run_in": "LDA", "as_run": ["Our DFT code calculated the vibrations at Γ by perturbation theory in LDA, for the relaxed crystal."], "in_general": "The harmonic frequencies at the zone centre of the primitive cell are calculated in the ground state's own method and magnetic order, for a metal or an insulator. They leave out the longitudinal shift, anharmonicity and the rest of the zone, so they can't show that a crystal is stable. Against 15 or more crystals' measurements, r²SCAN's and HSE06's highest frequency was typically 2 or 3% off, more if soft. Our DFT code gives the force constants, or VASP the forces on displaced atoms, from which our own scripts take them. The scripts impose the crystal's symmetry and the acoustic sum rule, and find the modes."}, "notes": ["Our DFT code calculated the vibrations at Γ by perturbation theory in LDA, for the relaxed crystal."], "structure": {"cell": {"a": 3.893, "c": 11.059}, "sites": [["Sr", "2a", 0, 0, 0], ["Fe", "4d", 0, 0.5, 0.25], ["As", "4e", 0, 0, 0.3544]], "relaxed_in": "LDA", "starting_structure": "a measured one from the Crystallography Open Database"}, "values": {"lowest_optical_vibration_at_Γ_in_cm⁻¹": 126, "highest_vibration_at_Γ_without_the_longitudinal_shift_in_cm⁻¹": 338}, "notes_on_the_results": {"notes": ["Optical vibrations at Γ in cm⁻¹, each with the element that has the largest share of its kinetic energy: 126 (×2, 75% Sr), 132 (75% Sr), 157 (×2, 72% As), 228 (100% Fe), 236 (100% As), 283 (60% Fe), 312 (×2, 55% Fe), 338 (×2, 72% Fe).", "Each element's frequency in cm⁻¹, if one of its atoms moved in every primitive cell, all in step, with the other atoms held, as a root mean square over sites and directions: Sr 111, Fe 255 and As 216. That leaves out the forces between an atom and its own copies, the nearest 3.9 Å away, so an atom that moved alone could be far faster. The root mean square of all the frequencies at Γ, with the three acoustic ones as zero, is 217 cm⁻¹."]}, "run_times": {"this_calculation": ["Our DFT code, LDA DFPT Γ-point phonons with their ground state (5 atoms, 972 k-points): 52 s on 16 vCPUs (Intel Xeon)."]}}